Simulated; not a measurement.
{"formula": "YMg", "space_group": "Pm-3m", "property": "relaxed structure and ground state", "method": {"name": "revPBE+D3", "program": "dft", "in_general": "The crystal is relaxed with density functional theory in a plane-wave PAW code, using revPBE+D3, with spin. That is revPBE, a GGA functional, with the D3(BJ) correction for dispersion forces. DFT starts from a learned potential's guess (PET-MAD or PET-OMat) where that lies near the starting structure, and from the starting structure too where the guess goes far. A few collinear magnetic orders are tried wherever a moment survives, and the relaxation keeps the starting symmetry unless such an order lowers it. All this is at 0 K, for perfectly ordered crystals, without zero-point energy, spin–orbit coupling or a Hubbard U."}, "values": {"volume_Å3_per_atom": 26.02, "density_g_per_cm3": 3.61, "formation_energy_eV_per_atom": -0.11, "band_gap_eV": 0.0, "magnetic_order": "none"}, "structure": {"cell": {"a": 3.733}, "sites": [["Y", "1a", 0, 0, 0], ["Mg", "1b", 0.5, 0.5, 0.5]], "relaxed_in": "revPBE+D3", "starting_structure": "a measured one from the Crystallography Open Database", "before_relaxation": {"space_group": "Pm-3m", "cell": {"a": 3.797}, "sites": [["Y", "1a", 0, 0, 0], ["Mg", "1b", 0.5, 0.5, 0.5]]}}, "measured": ["Measured at an unlisted temperature: a = 3.797 Å (Zanicchi et al., Journal of the Less-Common Metals 142, L31, 1988; COD 1539461). The relaxed volume is 5.0% smaller."], "notes_on_the_results": {"notes": ["Relaxed YMg: space group Pm-3m, 2 atoms in the primitive cell, 26.02 Å³ per atom, 3.61 g/cm³", "Neighbours: Y has 8 Mg at 3.23 Å and 6 Y at 3.73 Å. Mg has 8 Y at 3.23 Å [cube]. The shortest Mg–Mg distance is 3.73 Å.", "Formation energy: −0.110 eV per atom, from hcp Y (space group P6_3/mmc) and hcp Mg (space group P6_3/mmc).", "Magnetism: no moments. No lower state came from starting with parallel or opposed spins.", "Band gap (revPBE+D3): none, so it is a metal. The density of states at the Fermi level, averaged over about 0.1 eV, is 1.40 per eV per atom."]}, "run_times": {"this_calculation": ["revPBE+D3 single point, 9 runs: from 1 s (2 atoms, 11×11×11 k-mesh, light settings) to 5 s (4 atoms, 512 k-points, spin-polarised, light settings) on 4 vCPUs (AMD EPYC), summing to 23 s.", "revPBE+D3 relaxation, 2 runs (2 atoms): 3 s (13×13×13 k-mesh, 4 steps) and 4 s (4,394 k-points, 3 steps) on 4 vCPUs (AMD EPYC).", "revPBE+D3 single point with band energies (2 atoms, 864 k-points, bands at 146 k-points): 1 s on 4 vCPUs (AMD EPYC).", "s-dftd3, D3 dispersion energies at several volumes (2 atoms): 2 s on 4 vCPUs (AMD EPYC).", "Together these used 2.2 vCPU-minutes."]}}